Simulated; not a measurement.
{"material": "amorphous Zr₉₀Al₁₀ oxide", "nominal_atomic_percent": {"Al": 3.39, "O": 66.1, "Zr": 30.51}, "how_its_cells_were_made": "The learned potential PET-MAD-S 1.6 cooled 6 melts of about 100 atoms (starting temperature 3500 to 4000 K) at 81 to 260 K/ps, with its pressure corrected to DFT's, to 45% of their starting temperature, and then to 300 K in a few ps. VASP, in r²SCAN+rVV10 without spin, then relaxed each glass's atoms and volume at 0 K. Springs kept the hot anions from pairing. So fast a quench leaves more disorder than a real glass has, and the composition may really crystallise or unmix.", "cell": "Number 2 of 6. One cell's values scatter about the glass's.", "atoms_in_the_cell": {"Al": 2, "O": 65, "Zr": 31}, "structure": {"method": "A learned potential's quench, last relaxed in r²SCAN+rVV10 by our DFT code.", "cubic_cell_side_angstrom": 10.49, "positions_angstrom": {"Al": [[6.97, 9.03, 4.16], [0.37, 9.19, 1.12]], "O": [[1.24, 10.34, 9.28], [3.61, 10.27, 10.36], [2.28, 2.22, 4.57], [3.97, 4.81, 9.46], [5.1, 4.52, 4.29], [9.02, 5.99, 8.12], [3.38, 8.07, 5.5], [10.16, 5.64, 3.09], [10.08, 4.71, 9.97], [10.07, 1.87, 8.6], [8.52, 8.33, 3.82], [3.69, 7.43, 7.96], [6.29, 4.68, 8.55], [9.21, 8.44, 8.76], [1.22, 4.62, 6.0], [0.2, 8.22, 2.59], [6.73, 9.1, 5.91], [2.47, 2.43, 1.72], [1.44, 5.64, 8.29], [6.8, 6.14, 3.2], [9.49, 3.6, 6.75], [7.12, 7.07, 9.18], [4.08, 2.17, 9.52], [4.27, 2.4, 6.12], [4.18, 0.36, 2.62], [1.22, 7.99, 0.08], [5.98, 9.11, 8.57], [1.75, 3.3, 9.94], [3.63, 10.13, 7.74], [5.23, 2.92, 1.33], [6.2, 2.41, 3.72], [3.16, 7.82, 2.4], [6.03, 1.52, 7.73], [0.77, 7.3, 5.03], [9.13, 6.99, 0.4], [6.03, 6.78, 6.77], [9.9, 0.44, 3.6], [2.67, 5.76, 4.35], [0.68, 0.18, 6.31], [6.58, 3.47, 6.43], [4.33, 7.6, 10.47], [8.44, 6.17, 5.63], [4.47, 10.44, 5.36], [10.34, 3.05, 3.48], [7.87, 2.99, 9.59], [1.18, 8.11, 7.85], [5.46, 8.37, 3.53], [1.84, 10.16, 4.22], [8.28, 0.33, 8.69], [9.31, 9.88, 0.55], [6.96, 0.2, 3.64], [10.44, 2.08, 0.97], [1.45, 0.02, 1.49], [7.0, 8.15, 1.4], [8.04, 4.0, 4.24], [3.83, 4.93, 6.77], [8.39, 4.67, 1.5], [9.31, 8.94, 6.36], [6.28, 5.64, 0.57], [4.37, 5.26, 2.04], [8.03, 1.38, 5.75], [1.7, 5.16, 1.52], [2.13, 2.36, 7.45], [7.87, 2.02, 1.83], [6.6, 0.27, 0.24]], "Zr": [[10.44, 4.1, 1.41], [7.92, 5.14, 9.88], [6.37, 4.25, 2.43], [10.19, 10.12, 7.96], [5.17, 7.11, 1.82], [5.97, 1.41, 5.49], [5.17, 6.4, 9.0], [6.55, 5.18, 5.45], [8.5, 1.93, 3.78], [2.16, 6.63, 6.5], [2.1, 1.33, 10.4], [0.05, 6.79, 9.24], [8.77, 1.4, 0.05], [3.44, 4.0, 0.72], [7.66, 8.86, 10.12], [8.15, 2.3, 7.63], [3.61, 9.3, 3.69], [4.88, 8.73, 6.68], [0.77, 3.67, 8.08], [10.37, 9.15, 4.66], [2.72, 8.72, 9.33], [3.25, 3.99, 5.07], [5.18, 0.39, 9.2], [1.59, 6.63, 2.96], [8.56, 6.89, 2.34], [9.84, 4.77, 5.04], [1.21, 1.39, 3.03], [8.02, 7.54, 7.15], [5.87, 1.1, 2.05], [2.59, 0.88, 6.18], [4.76, 3.43, 7.97]]}}, "density": {"method": "The volume that VASP's r²SCAN+rVV10 gave after the learned potential's quench.", "known_error": "It was 4% from the measured density (root mean square) in 45 oxide glasses and dense films.", "g_per_cm3": 5.64}, "thermal_conductivity": {"method": "Calculated by the harmonic theory of Allen and Feldman, in r²SCAN+rVV10 without spin, by our plane-wave PAW DFT code. That relaxed the cell's atoms again at its volume, to 0.003 eV/Å, and found its force constants by perturbation theory, at 500 eV and Γ. They were interpolated to 4×4×4 wavevectors, with the long-ranged forces of the Born charges. A mode's diffusivity sums its couplings to the others by the heat flux, and we gave that sum's delta function a Gaussian's standard deviation of 1.2 meV, which is four spacings of the lower half of the modes. The modes have Bose–Einstein statistics, and the structure is frozen at every temperature. Anharmonicity, the long free paths of sound waves, any electrons' heat and a film's interfaces are left out.", "known_error": "It usually reads low, and it failed its check on films. For about 55 bulk oxide glasses at room temperature, it gave a median 0.8 of the measured value, and 0.65 to 1.1 for eight in ten. About a quarter of those were measured as diffusivities, which we multiplied by our own heat capacities. For 19 oxide and nitride films the median was 0.8 too, but that range was 0.5 to 1.6, and it predicted the changes between one laboratory's films no better than assuming none. In–Zn and In–Ga–Zn oxides read 0.45 to 0.75, and no oxide of Hf or Zr could be checked. Other temperatures are nearly unchecked, and the cold values can be much lower still, as Si₃N₄'s was at 100 K.", "at_300_k_w_per_m_k": 1.12, "along_x_y_and_z_at_300_k_w_per_m_k": [1.1, 1.14, 1.1], "by_temperature_w_per_m_k": {"100 K": 0.516, "150 K": 0.75, "200 K": 0.918, "250 K": 1.03, "300 K": 1.12, "400 K": 1.21, "500 K": 1.27, "600 K": 1.3}}, "dielectric_response": {"method": "Perturbation theory in r²SCAN+rVV10 by our DFT code, on a shifted 2×2×2 mesh, with the ions' part from the harmonic modes at Γ. One soft mode can dominate that part in a cell.", "known_error": "These weren't themselves checked against measurements. In 356 oxide cells both constants were a median 2% above those of a method in VASP, whose static constant erred by about 25% against measured oxides. That one was 1.6 to 1.8 times too high for five of nine films with much La or Zr, and only 0.4 to 0.6 of the four highest measured constants, those of Nb₂O₅, SrTa₂O₆, LaLuO₃ and a bismuth borate.", "electronic_dielectric_constant": 4.85, "static_dielectric_constant": 26.8, "mean_born_charges_e": {"Al": 3.17, "O": -2.57, "Zr": 5.19}}, "notes_on_the_results": {"remarks": ["2 of the 6 melts showed Bragg peaks at first, and ended amorphous only when cooled again, faster."]}, "run_times": ["r²SCAN+rVV10 relaxation, perturbation theory with a field and Allen–Feldman sums in our DFT code (98 atoms): 338 s on 16 vCPUs (AMD EPYC)."]}